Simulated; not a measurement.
{"formula": "YHfCoAs2", "space_group": "P6_3mc", "property": "refractive index and optical absorption", "method": {"name": "r²SCAN by independent particles, moved to HSE06's gap, without excitons, local fields, phonons or spin–orbit coupling", "program": "dft"}, "notes": ["Coordinates of k are in the reciprocal axes of the conventional cell.", "The remaining notes are on the crystal's structure and ground state.", "r²SCAN puts the magnetic metals Cr, Fe and Co too low in energy beside many of their compounds, so one that has been made can seem unstable, most of all where that element is among its competing phases."], "caution": "Some of these results are doubtful; see the notes after them.", "structure": {"cell": {"a": 4.037, "c": 13.252}, "sites": [["Y", "2b", "1/3", "2/3", 0], ["Hf", "2b", "1/3", "2/3", 0.2605], ["Co", "2a", 0, 0, 0.1797], ["As", "2a", 0, 0, 0.366], ["As", "2b", "1/3", "2/3", 0.6299]], "relaxed_in": "r²SCAN", "starting_structure": "a calculated one, made by putting other elements into a structure from the Materials Project or the Crystallography Open Database and relaxing it with the learned potential PET-OMat"}, "values": {"refractive_index_at_589_nm": null, "onset_of_direct_absorption_at_1_per_μm_eV": null}, "ground_state": {"method": "r²SCAN", "program": "dft", "energy_above_hull_meV_per_atom": 41, "magnetic_order": "none"}, "notes_on_the_results": {"notes": ["The unshifted direct gap is under 0.15 eV. The dipoles grow as one over that gap, and a shift doesn't shrink them, so the absorption near the edge can be far too high. So none of the figures in these notes is given as a value.", "Optical spectrum by independent particles, in the DFT code with r²SCAN, without excitons, local fields, phonons or spin–orbit coupling. Every transition is moved up by 0.14 eV, which makes the least direct gap 0.28 eV, as in HSE06. That is also its band gap, to within 0.02 eV.", "The transition across r²SCAN's least direct gap, at a point near k = (0.07, 0.07, 0), is weak: its Kane energy 2|p|²/m is 0.63 eV, as a mean over polarisations (0.70 across c and 0.48 along c). The first one at that point whose mean Kane energy is 1 eV or more lies 1.64 eV higher.", "Averaged over polarisations, absorption reaches 1 per μm (10⁴ cm⁻¹) at 0.28 eV, which is 0.01 eV above the band gap of 0.27 eV, and 10 per μm at 0.86 eV. At 589 nm (2.10 eV) it is 46 per μm.", "Up to 7 eV, the mean ε₂, smoothed by 0.1 eV, has peaks of 16 at 0.4 eV, 26 at 1.5 eV, 14 at 3.6 eV and 11 at 5.9 eV.", "With the ions held, the mean permittivity is 33.76 in the static limit, for a long-wave index of 5.81 and a birefringence of 0.189. At 589 nm the mean refractive index is 3.57 (3.69 across c and 3.33 along c), with a birefringence of 0.353. That photon's energy lies above the direct gap, so the index there is the real part of a complex one, and can change fast with the wavelength. The mean index doesn't rise from 656 nm to 486, where it is 3.58 and 2.93, so it has no Abbe number.", "Sunlight (AM1.5G) offers 69.0 mA/cm² above the band gap of 0.27 eV, of which a film 500 nm thick on a mirror, with no reflection at its front, absorbs 68.9. With only the radiative loss of a perfect absorber with that gap, the film's efficiency would be 3.8%.", "The remaining notes are on the crystal's structure and ground state.", "In r²SCAN, a gap as narrow as this crystal's is often half the real one, or less."], "on_the_method": {"known_error": "Our tests don't cover a spectrum that fails its checks."}}, "run_times": {"this_property": ["HSE06 single point with band energies, 3 runs (10 atoms, 98 k-points): from 44 s (bands at 5 k-points) to 73 s (bands at 14 k-points) on 16 vCPUs (AMD EPYC), summing to 3.0 min.", "r²SCAN single point with independent-particle optics (10 atoms, 243 k-points, 152 bands, k·p interpolation between the k-points): 84 s on 4 vCPUs (AMD EPYC).", "r²SCAN single point with independent-particle optics (10 atoms, 243 k-points, 1 k-point for the optics, 43 empty bands): 37 s on 4 vCPUs (AMD EPYC).", "Together these used 57 vCPU-minutes."]}}